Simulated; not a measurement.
{"formula": "CsInO2", "space_group": "I-42d", "property": "Bader charges", "method": {"name": "r²SCAN, with Bader's analysis of the density", "program": "our DFT code", "known_error": "In our tests on over 100 crystals, our DFT code's and VASP's mean charges of an element differed by 0.01 e in the median, and by about 0.3 e at most, in perchlorates, where our DFT code's match a calculation with all the electrons."}, "notes": ["A Bader charge is not an oxidation state: in a salt it's usually smaller, and in an alloy it also counts how the atoms share the space.", "Our own script averages the atoms' charges, and gives any maximum of the density on a bond between two like atoms of a non-metal or metalloid to those atoms.", "The remaining notes are on the crystal's structure and ground state.", "The gap of an oxide of Zn, Cd, In or tetravalent Sn in r²SCAN is often half the real one."], "values": {"mean_charges_e": {"Cs": 0.83, "In": 1.82, "O": -1.33}, "mean_basin_volumes_Å3": {"Cs": 32.9, "In": 15.4, "O": 17.9}}, "structure": {"cell": {"a": 6.335, "c": 8.382}, "sites": [["Cs", "4a", 0, 0, 0], ["In", "4b", 0, 0, 0.5], ["O", "8d", 0.374, 0.25, 0.125]], "relaxed_in": "r²SCAN", "starting_structure": "a calculated one from the Alexandria database"}, "ground_state": {"method": "r²SCAN", "program": "our DFT code", "energy_above_hull_meV_per_atom": 2, "magnetic_order": "none"}, "run_times": {"this_property": ["Our DFT code, r²SCAN single point with Bader charges (8 atoms, 6×6×6 k-mesh): 11 s on 4 vCPUs (Intel Xeon)."]}}